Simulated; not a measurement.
{"formula": "BaSr3O4", "space_group": "Cmmm", "property": "dielectric response", "method": {"name": "r²SCAN perturbation theory, at 0 K", "program": "dft", "known_error": "In our tests against measurements, in r²SCAN, electronic permittivities of main-group and closed-shell compounds were typically 4% too high (65 crystals), and static ones from 20 to 40 were 16% off (20, mostly measured at room temperature)."}, "notes": ["The indices and the reflectance, at normal incidence, hold well below the gap and above the vibrations, and the polarisability is by Clausius and Mossotti's relation. A single permittivity is a mean over directions, and the single index and the reflectance follow from the mean electronic permittivity. The principal indices are listed lowest first, and the birefringence is their spread.", "Tensors have x along a and y in the plane of a and b, and a Born tensor is that of the atom at its site's listed position, with a row for each direction of the field. An element's sites are numbered in the structure's order.", "The listed frequencies are harmonic, at Γ and transverse, with each degenerate set given once. Stability away from Γ wasn't calculated.", "The remaining notes are on the crystal's structure and ground state.", "The gap in r²SCAN is typically 20 to 30% too narrow, by our tests."], "caution": "The crystal's structure or ground state is in some doubt; see the notes after the results.", "values": {"static_permittivity": 23.8, "electronic_permittivity": 3.63, "ionic_permittivity": 20.2, "refractive_index": 1.91, "principal_refractive_indices": [1.905, 1.905, 1.906], "birefringence": 0.001, "reflectance_below_the_gap": 0.097, "electronic_polarisability_Å3_per_formula_unit": 16.2, "static_permittivity_tensor": [[23.1, 0, 0], [0, 24.7, 0], [0, 0, 23.5]], "electronic_permittivity_tensor": [[3.63, 0, 0], [0, 3.63, 0], [0, 0, 3.63]], "born_charges_e": [{"site": "Ba", "mean": 2.68, "tensor": [[2.68, 0, 0], [0, 2.65, 0], [0, 0, 2.7]]}, {"site": "Sr1", "mean": 2.44, "tensor": [[2.48, 0, 0], [0, 2.42, 0], [0, 0, 2.43]]}, {"site": "Sr2", "mean": 2.42, "tensor": [[2.41, 0.04, 0], [0.05, 2.44, 0], [0, 0, 2.41]]}, {"site": "O1", "mean": -2.52, "tensor": [[-2.61, 0, 0], [0, -2.35, 0], [0, 0, -2.61]]}, {"site": "O2", "mean": -2.46, "tensor": [[-2.38, 0, 0], [0, -2.63, 0], [0, 0, -2.37]]}], "infrared_active_frequencies_cm-1": [84, 86, 89, 117, 118, 150, 161, 167, 184, 212, 214, 228, 230, 300], "permittivity_that_each_adds": [0.55, 0.09, 0.29, 0.01, 0.05, 4.36, 4.83, 4.82, 1.44, 0.48, 0.68, 1.22, 1.08, 0.26], "other_optical_frequencies_cm-1": [93, 220, 228, 283, 291, 396, 442], "highest_polar_longitudinal_frequency_cm-1": 456}, "structure": {"cell": {"a": 7.45, "b": 10.521, "c": 3.715}, "sites": [["Ba", "2a", 0, 0, 0], ["Sr", "2b", 0.5, 0, 0], ["Sr", "4f", 0.25, 0.25, 0.5], ["O", "4h", 0.261, 0, 0.5], ["O", "4i", 0, 0.255, 0]], "relaxed_in": "r²SCAN", "starting_structure": "a calculated one from the Alexandria database"}, "ground_state": {"method": "r²SCAN", "program": "dft", "energy_above_hull_meV_per_atom": 26, "magnetic_order": "none"}, "notes_on_the_results": {"notes": ["Of the 20.2 that the ions add to the mean permittivity, 4.83 comes from the vibration at 161 cm⁻¹ (kinetic energy 80% O and 17% Sr), 4.82 from that at 167 cm⁻¹ (85% O and 15% Sr) and 4.36 from that at 150 cm⁻¹ (54% O and 44% Sr). The lowest vibration that adds 0.1 or more is at 84 cm⁻¹ (66% Ba and 29% Sr), and adds 0.55. The polar vibrations' mean frequency, weighted by what each adds and taken over inverse squares, is 159 cm⁻¹.", "The lowest optical vibration's kinetic energy is 66% Ba and 29% Sr, and the highest one's 100% O.", "The structure's symmetry forbids piezoelectricity.", "The remaining notes are on the crystal's structure and ground state.", "Learned potentials relaxed some other structures of this formula and put them higher, and DFT didn't calculate them, so one may still be lower."]}, "run_times": {"this_property": ["r²SCAN DFPT Γ-point phonons, permittivity and Born charges with their ground state (8 atoms, 54 k-points, further k-points of its own for the field's response): 15 s on 16 vCPUs (AMD EPYC)."]}}